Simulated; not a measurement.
{"formula": "Cr3Si", "space_group": "R-3c", "property": "the elastic constants, and the bulk, shear and Young's moduli, in a hybrid", "method": {"name": "small strains in a hybrid, starting from the crystal as relaxed in r²SCANh", "program": "dft", "run_in": "r²SCANh", "as_run": ["The DFT code strained the relaxed crystal in r²SCANh. Its stresses aren't corrected for its coarse k-mesh, since r²SCAN may not hold this insulator's state."], "by_quantity": ["elastic constant C₁₁, elastic constant C₁₂, elastic constant C₁₃, elastic constant C₃₃, elastic constant C₄₄, elastic constant C₆₆: r²SCANh; in the listed cell's axes, as a mean over any domains of the calculated R-3c structure"], "in_general": "The crystal is strained slightly along each independent direction, in the hybrid that relaxed it and its own magnetic order. Each cell's atoms are relaxed on a coarse k-mesh, and r²SCAN's change of stress on a fine one corrects for that, except in a magnetic or correlated insulator, or where a strain nearly closes r²SCAN's gap. The moduli are Hill's means at 0 K. The DFT code relaxes the crystal and each strained cell's atoms, and gives the stresses. Our own scripts combine them and fit the constants."}, "notes": ["The DFT code strained the relaxed crystal in r²SCANh. Its stresses aren't corrected for its coarse k-mesh, since r²SCAN may not hold this insulator's state."], "structure": {"cell": {"a": 6.856, "c": 8.343}, "sites": [["Cr", "18e", 0.2745, 0, 0.25], ["Si", "6b", 0, 0, 0]], "relaxed_in": "r²SCANh", "starting_structure": "a measured one from the Crystallography Open Database"}, "values": {"bulk_modulus_in_GPa": 101, "shear_modulus_in_GPa": 77, "Young's_modulus_in_GPa": 185}, "notes_on_the_results": {"notes": ["Elastic constants in GPa (atoms relaxed under strains of about 1%, x along a and y in the plane of a and b): C₁₁ = 217, C₁₂ = 61.2, C₁₃ = 22.0, C₃₃ = 261, C₄₄ = 61.8, C₁₄ = −2.1.", "A polycrystal, by Hill's mean: bulk modulus 101 GPa, shear modulus 77.4 GPa, Young's modulus 185 GPa, Poisson's ratio 0.19."]}, "run_times": {"this_calculation": ["r²SCANh relaxation in a fixed cell for the elastic constants, 5 runs (8 atoms, 108 k-points, spin-polarised): from 4.1 min (2 steps) to 14 min (6 steps) on 16 vCPUs, summing to 41 min."]}}